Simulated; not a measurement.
{"formula": "NiPt5Bi", "space_group": "P4/mmm", "property": "relaxed structure and formation energy", "method": {"name": "r²SCAN", "program": "dft", "known_error": "On magnetic metals in our tests, it missed measured formation enthalpies by 0.08 eV per atom and volumes by 2% on average. Its competing phases and elements may have used any of our builds. Put on one zero, their energies agreed within 0.13 meV per atom in nine of ten, but about one magnetic run in fifty ended in another state."}, "notes": ["A learned potential took the relaxation's first steps, and DFT finished it. No distortion of lower symmetry was looked for, except any that an order of spins or orbitals brings, so the crystal may be unstable against one.", "The hull is built from a list of measured and predicted phases of these elements, in the same method. Most of those were relaxed by a learned potential and then loosely by DFT, which in a few left the potential's cell as it was.", "In our tests the cohesive energies of 22 transition metals missed by 0.4 eV per atom on average, and a compound carries its elements' errors in proportion.", "Without spin–orbit coupling, which lowers free atoms of Tl, Pb, Bi and Po, the cohesive energy is too high.", "The states at the Fermi level are averaged over about 0.1 eV.", "A label such as Pt1 counts that element's sites, in the structure's order.", "The formation energy is relative to ferromagnetic fcc Ni, fcc Pt and rhombohedral Bi.", "Our list of phases has no other structure of this formula, so none was compared.", "r²SCAN can give a metal moments that are too large, or that the real one lacks, and can choose the wrong order."], "caution": "Some of these results are doubtful; see the notes after them.", "structure": {"cell": {"a": 3.887, "c": 7.982}, "sites": [["Ni", "1a", 0, 0, 0], ["Pt", "1c", 0.5, 0.5, 0], ["Pt", "4i", 0, 0.5, 0.2398], ["Bi", "1d", 0.5, 0.5, 0.5]], "relaxed_in": "r²SCAN", "before_relaxation": {"source": "a calculated one from the Alexandria database", "space_group": "P4/mmm", "cell": {"a": 3.881, "c": 8.218}, "sites": [["Ni", "1a", 0, 0, 0], ["Pt", "1c", 0.5, 0.5, 0], ["Pt", "4i", 0, 0.5, 0.2373], ["Bi", "1d", 0.5, 0.5, 0.5]]}}, "values": {"formation_energy_eV_per_atom": -0.068, "energy_above_hull_meV_per_atom": 71, "cohesive_energy_eV_per_atom": 5.12, "band_gap_eV": 0.0, "states_at_fermi_level_per_eV_per_atom": 0.63, "unenhanced_sommerfeld_coefficient_mJ_per_K2_per_mol_of_atoms": 1.49, "density_g_per_cm3": 17.12, "volume_Å3_per_atom": 17.22, "magnetic_order": "antiferromagnetic", "kind_of_order_is_decided_in_this_method": true, "net_moment_μB_per_formula_unit": 0.0, "formation_energy_with_spin_orbit_eV_per_atom": -0.013, "band_gap_with_spin_orbit_eV": 0.0, "states_at_fermi_level_with_spin_orbit_per_eV_per_atom": 0.68, "dimensions_of_bonding": 3, "is_polar": false, "nearest_neighbours_Å": {"Ni–Pt": 2.73, "Pt–Pt": 2.73, "Pt–Bi": 2.84}, "neighbours": {"Ni": "12 Pt (8 at 2.73 and 4 at 2.75 Å) [cuboctahedron]", "Pt1": "8 Pt at 2.73 Å and 4 Ni at 2.75 Å [cuboctahedron]", "Pt2": "2 Ni at 2.73 Å, 6 Pt (2 at 2.73 and 4 at 2.75 Å) and 2 Bi at 2.84 Å", "Bi": "8 Pt at 2.84 Å"}, "shortest_distances_of_other_pairs_Å": {"Ni–Ni": 3.89, "Bi–Bi": 3.89}, "lowest_mixture_of_other_formulas": [{"formula": "Ni2Pt7", "space_group": "P-31m", "share_of_atoms": 0.429, "formation_energy_eV_per_atom": -0.093, "structure_is_from": "Alexandria"}, {"formula": "PtBi", "space_group": "P6_3/mmc", "share_of_atoms": 0.286, "formation_energy_eV_per_atom": -0.277, "structure_is_from": "the Materials Project"}, {"formula": "NiPt5", "space_group": "Cmmm", "share_of_atoms": 0.286, "formation_energy_eV_per_atom": -0.07, "structure_is_from": "Alexandria"}], "energy_above_that_mixture_meV_per_atom": 71}, "notes_on_the_results": {"notes": ["The values with spin–orbit coupling rest on a further run, with no atom moved and the spins started along c. All the others leave it out. In our tests on four compounds of Pb, formation energies lay 0.12 eV per atom below measured enthalpies on average without the coupling, and 0.03 below with it. The coupling's change in the states at the Fermi level is only rough, above all near a band's edge, since its tetrahedra aren't corrected for the bands' curvature.", "In its magnetic order, a distortion strains the crystal by up to 0.5% and shifts atoms by up to 0.02 Å, which is averaged out in the structure that is given.", "The search for the ground state has two passes, and its times and messages cover both. That descent is used where it ends clearly lower. The competing phases had no such descent, so a magnetic one may have a lower state too, which would raise the crystal against it.", "The filling of the orbitals can lower the symmetry, and so split sites and k-points that would be equivalent. The space group, polarity and names of k-points here are those of the structure with any slight distortion averaged out. To within 0.01 Å, the relaxed atoms themselves have the space group C2/m."]}, "run_times": {"relaxation_and_ground_state": ["The learned potential PET-OMat, first guess at the structure, which DFT may not use (7 atoms): 8 s on 4 vCPUs (AMD EPYC).", "r²SCAN single point, 3 runs: from 7 s (7 atoms, 294 k-points, light settings) to 22 s (14 atoms, 150 k-points, spin-polarised, light settings) on 4 vCPUs (AMD EPYC), summing to 39 s.", "r²SCAN single point, 2 runs (14 atoms, spin-polarised, light settings): 17 s (192 k-points) and 20 s (150 k-points) on 16 vCPUs (AMD EPYC).", "r²SCAN relaxation, 4 runs (spin-polarised): from 61 s (7 atoms, 294 k-points, 7 steps) to 3.2 min (14 atoms, 150 k-points, 5 steps) on 16 vCPUs (AMD EPYC), summing to 6.5 min.", "r²SCAN single point, 9 runs (spin-polarised): from 22 s (14 atoms, 147 k-points, light settings) to 72 s (7 atoms, 768 k-points) on 4 vCPUs (AMD EPYC), summing to 6.0 min.", "r²SCAN single point, 4 runs (spin-polarised): from 24 s to 1.9 min (both of those: 14 atoms, 384 k-points) on 16 vCPUs (AMD EPYC), summing to 5.4 min.", "r²SCAN relaxation (14 atoms, 150 k-points, spin-polarised, 4 steps): 17 s on 16 vCPUs (AMD EPYC).", "r²SCAN relaxation, 5 runs (spin-polarised): from 1.9 min (7 atoms, 294 k-points, 5 steps) to 6.5 min (7 atoms, 784 k-points, 5 steps) on 4 vCPUs (Intel Xeon), summing to 16 min.", "r²SCAN relaxation, 4 runs (spin-polarised): from 48 s (14 atoms, 432 k-points, 3 steps) to 3.1 min (28 atoms, 216 k-points, 4 steps) on 16 vCPUs (Intel Xeon), summing to 7.9 min.", "r²SCAN single point, 15 runs (light settings): from 33 s (7 atoms, 300 k-points) to 8.3 min (28 atoms, 96 k-points, spin-polarised) on 4 vCPUs (Intel Xeon), summing to 47 min.", "r²SCAN single point with band energies (14 atoms, 432 k-points, bands at 261 k-points, spin-polarised): 1.7 min on 16 vCPUs (Intel Xeon).", "r²SCAN single point with density of states (14 atoms, 100 k-points, 800-point k-mesh for the density of states, spin-polarised): 2.5 min on 4 vCPUs (Intel Xeon).", "r²SCAN+SOC single point with density of states (14 atoms, 100 k-points, 800-point k-mesh for the density of states): 3.4 min on 16 vCPUs (Intel Xeon).", "Together these used 12 vCPU-hours."]}}